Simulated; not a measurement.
{"formula": "ScTi2InC", "space_group": "P4/mmm", "property": "electric field gradients and quadrupole couplings", "method": {"name": "r²SCAN", "program": "dft", "known_error": "In our tests on 74 crystals, none a known magnet or with a U, 83 quadrupole couplings lay typically 10% from the measured ones, but small ones can be far off, and in four salts with nearly degenerate d orbitals Fe's Mössbauer splittings were mostly 1.6 to 3 times too large."}, "notes": ["The gradients are for atoms at rest. Vzz is the tensor's principal value of largest size. A coupling is the size of eQVzz/h, for the isotope's tabulated quadrupole moment Q (Stone, IAEA, INDC(NDS)-0833, 2021).", "Spin–orbit coupling is left out, which can move the gradients at and beside In. In our tests it moved some heavy elements' by next to nothing, and Bi's in Bi₂Se₃ by over half.", "The gradients are those of the magnetic state, whose order, uneven filling of the orbitals or slight distortion can give a site a gradient or an asymmetry that the structure's symmetry forbids. Where it makes a site's atoms differ, the largest is given. An NQR line leaves out the hyperfine field of that order, which would split it."], "caution": "Some of these results are doubtful; see the notes after them.", "values": {"sites": {"Sc": {"Vzz_1e21_V_per_m2": -8.36, "asymmetry": 0.0, "isotope": "45Sc", "quadrupole_coupling_size_MHz": 44.5, "highest_NQR_line_MHz": 9.53}, "Ti": {"Vzz_1e21_V_per_m2": -12.4, "asymmetry": 0.16, "isotope": "49Ti", "quadrupole_coupling_size_MHz": 74.3, "highest_NQR_line_MHz": 15.9}, "In": {"Vzz_1e21_V_per_m2": 1.75, "asymmetry": 0.0, "Vzz_axis": "along c", "isotope": "115In", "quadrupole_coupling_size_MHz": 32.8, "highest_NQR_line_MHz": 5.46}, "C": {"Vzz_1e21_V_per_m2": 0.65, "asymmetry": 0.0}}}, "structure": {"cell": {"a": 4.263, "c": 4.479}, "sites": [["Sc", "1a", 0, 0, 0], ["Ti", "2e", 0, 0.5, 0.5], ["In", "1c", 0.5, 0.5, 0], ["C", "1b", 0, 0, 0.5]], "relaxed_in": "r²SCAN", "starting_structure": "a calculated one from the Alexandria database"}, "ground_state": {"method": "r²SCAN", "program": "dft", "energy_above_hull_meV_per_atom": 32, "magnetic_order": "antiferromagnetic"}, "notes_on_the_results": {"notes": ["By Löwdin's projections, In's p orbital along the axis of Vzz holds 0.96 electrons, and the two across it 0.96 each on average. These counts move charge from anions to cations, so they compare only between sites with like neighbours, and to about 0.03 electron. In our tests an imbalance of under 0.2 electron followed the gradient poorly.", "At Sc, Ti and C, a coarser mesh of k-points may change the gradient by up to a quarter, or by 0.04 × 10²¹ V/m² where it is small.", "The remaining notes are on the crystal's structure and ground state.", "Only some starts reach its moments, and DFT often gives such a metal moments that the real one lacks, so this one's may not be real."]}, "run_times": {"this_property": ["r²SCAN single point with electric field gradients, 2 runs (10 atoms, spin-polarised): 23 s (1,152 k-points) and 38 s (2,352 k-points) on 16 vCPUs (AMD EPYC).", "r²SCAN single point (10 atoms, 512 k-points, spin-polarised): 52 s on 4 vCPUs (AMD EPYC).", "Together these used 20 vCPU-minutes."]}}